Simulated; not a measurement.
{"formula": "Ir2Zn5", "space_group": "C2/c", "property": "electric field gradients and quadrupole couplings", "method": {"name": "r²SCAN", "program": "dft", "known_error": "These runs use's own PAW data, which differ from the ground state's."}, "notes": ["The gradients are for atoms at rest. Vzz is the tensor's principal value of largest size. A coupling is the size of eQVzz/h, for the isotope's tabulated quadrupole moment Q (Stone, IAEA, INDC(NDS)-0833, 2021). A site's number counts its element's sites in the structure's order.", "Spin–orbit coupling is left out, which can move the gradients at and beside Ir. In our tests it moved some heavy elements' by next to nothing, and Bi's in Bi₂Se₃ by over half."], "caution": "Some of these results are doubtful; see the notes after them.", "values": {"sites": {"Ir": {"Vzz_1e21_V_per_m2": -9.84, "asymmetry": 0.96, "Vzz_axis": "at 54° to its shortest bond (to Zn)", "isotope": "191Ir", "quadrupole_coupling_size_MHz": 194, "highest_NQR_line_MHz": 111}, "Zn1": {"Vzz_1e21_V_per_m2": 4.36, "asymmetry": 0.32, "isotope": "67Zn", "quadrupole_coupling_size_MHz": 12.9, "highest_NQR_line_MHz": 3.78}, "Zn2": {"Vzz_1e21_V_per_m2": 6.5, "asymmetry": 0.59, "isotope": "67Zn", "quadrupole_coupling_size_MHz": 19.2, "highest_NQR_line_MHz": 5.43}, "Zn3": {"Vzz_1e21_V_per_m2": 8.62, "asymmetry": 0.81, "isotope": "67Zn", "quadrupole_coupling_size_MHz": 25.4, "highest_NQR_line_MHz": 6.94}}}, "structure": {"cell": {"a": 12.461, "b": 4.5, "c": 7.048, "beta": 97.39}, "sites": [["Ir", "8f", 0.0835, 0.1892, 0.1056], ["Zn", "4e", 0, 0.7008, 0.25], ["Zn", "8f", 0.1258, 0.3146, 0.4598], ["Zn", "8f", 0.2133, 0.1623, 0.8274]], "relaxed_in": "r²SCAN", "starting_structure": "a calculated one from the Alexandria database"}, "ground_state": {"method": "r²SCAN", "program": "dft", "energy_above_hull_meV_per_atom": 54, "magnetic_order": "none"}, "notes_on_the_results": {"notes": ["By Löwdin's projections in the DFT code, Ir's d orbitals hold 8.61 electrons, and dxy + dx²−y² − (dxz + dyz)/2 − dz² is +0.05, with z along the axis of Vzz. These counts move charge from anions to cations, so they compare only between sites with like neighbours, and to about 0.03 electron. A positive imbalance makes Vzz more positive, but uneven p orbitals, which aren't counted, often outweigh it.", "The gradient at Ir is less sure than the known error says.", "At Zn1, Zn2 and Zn3, a coarser mesh of k-points may change the gradient by up to a quarter, or by 0.04 × 10²¹ V/m² where it is small.", "Where the asymmetry is near 1, Vzz's sign and axis say little."]}, "run_times": {"this_property": ["r²SCAN single point with electric field gradients (14 atoms, 1,050 k-points): 20 s on 16 vCPUs (AMD EPYC).", "r²SCAN single point with electric field gradients on a coarser k-mesh as a check (14 atoms, 480 k-points): 1.9 min on 4 vCPUs (Intel Xeon).", "r²SCAN single point (14 atoms, 480 k-points): 26 s on 16 vCPUs (AMD EPYC).", "Together these used 20 vCPU-minutes."]}}